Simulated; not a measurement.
{"formula": "Bi2(SO4)3", "space_group": "C2/c", "property": "quasiparticle band gap", "method": {"name": "G₀W₀ from r²SCAN, without phonons or spin–orbit coupling, but for the values that name the coupling", "program": "dft", "known_error": "In our tests on nine simple compounds of Tl, Pb or Bi, G₀W₀ from r²SCAN was 0.3 eV too wide on average with spin–orbit coupling."}, "notes": ["For the gap with spin–orbit coupling, each band edge is moved as the coupling moves it in r²SCAN.", "Excitons absorb light below this gap: by some tens of meV in a covalent semiconductor, by up to several tenths of an eV in an oxide, and by 1 to 4 eV where molecular ions or separate groups, such as NO₂⁻ or VO₄³⁻, hold them.", "The DFT code gives the quasiparticle levels, and our own scripts extrapolate them in plane waves and k-points and interpolate them onto a denser mesh of k-points.", "Coordinates of k are in the reciprocal axes of the conventional cell."], "caution": "The crystal's structure or ground state is in some doubt; see the notes after the results.", "structure": {"cell": {"a": 17.425, "b": 6.807, "c": 8.354, "beta": 101.54}, "sites": [["Bi", "8f", 0.1498, 0.1051, 0.0526], ["S", "4e", 0, 0.9294, 0.25], ["S", "8f", 0.189, 0.4088, 0.6937], ["O", "8f", 0.0214, 0.1907, 0.8993], ["O", "8f", 0.0694, 0.0558, 0.2439], ["O", "8f", 0.1424, 0.409, 0.1659], ["O", "8f", 0.1516, 0.2544, 0.5847], ["O", "8f", 0.1982, 0.3521, 0.8697], ["O", "8f", 0.2286, 0.056, 0.3262]], "relaxed_in": "r²SCAN", "starting_structure": "a calculated one from the Materials Project"}, "values": {"band_gap_eV": 7.16, "gap_type": "indirect, but nearly direct", "valence_top_at": "near k = (0, 0.29, 0)", "conduction_bottom_at": "zone-boundary point k = (0.5, 0.5, 0)", "least_direct_gap_eV": 7.18, "least_direct_gap_at": "near k = (0, 0.35, 0)", "numerical_error_eV": 0.1, "quasiparticle_weight_at_valence_top": 0.79, "quasiparticle_weight_at_conduction_bottom": 0.84, "gap_between_the_same_states_in_r²SCAN_eV": 5.03, "gap_between_the_same_states_with_bare_exchange_eV": 14.3, "band_gap_with_spin_orbit_eV": 6.02, "conduction_bottom_with_spin_orbit_at": "near k = (0.08, 0.42, 0)", "least_direct_gap_with_spin_orbit_eV": 6.03}, "ground_state": {"method": "r²SCAN", "program": "dft", "energy_above_hull_meV_per_atom": 0, "band_gap_eV": 5.03, "band_gap_with_spin_orbit_eV": 3.91, "magnetic_order": "none"}, "notes_on_the_results": {"notes": ["At their nearest, the two edges' k-points lie 0.27 Å⁻¹ apart.", "Other k-points, in another valley or along a flat band, lie so near an edge in energy that whether the gap is direct is too close to tell. Taken at face value, the valence band is 0.03 eV lower at Γ than at a point near k = (0, 0.29, 0), and the conduction band is 0.03 eV higher at a point near k = (0, 0.29, 0) than at the zone-boundary point k = (0.5, 0.5, 0).", "On 15 k-points, with the screening and the empty bands cut off at 100 eV, G₀W₀'s gap is an unconverged 6.70 eV. Extrapolating the mesh, from 8 and 15 points, changes that by −0.02 eV. Extrapolating the basis, by runs with harder PAW files and cutoffs of up to 260 eV on a coarser mesh, and by a remainder that is fitted to higher cutoffs in small cells, changes it by +0.48 eV. An edge lies between the mesh's points, where the correction is interpolated. The numerical error is about ±0.10 eV, mostly from the basis.", "The remaining notes are on the crystal's structure and ground state.", "Learned potentials relaxed some other structures of this formula and put them higher, and DFT didn't calculate them, so one may still be lower."]}, "run_times": {"this_property": ["G₀W₀@r²SCAN quasiparticle energies with their ground state, 3 runs (34 atoms): from 25 s (3 k-points, 1,322 bands, 105 eV screening cutoff) to 54 s (3 k-points, 2,472 bands, 165 eV screening cutoff) on 16 vCPUs (AMD EPYC), summing to 2.0 min.", "G₀W₀@r²SCAN quasiparticle energies with their ground state, 2 runs (34 atoms): 45 s (15 k-points, 1,222 bands, 100 eV screening cutoff) and 87 s (3 k-points, 4,757 bands, 260 eV screening cutoff) on 60 vCPUs (Intel Xeon).", "G₀W₀@r²SCAN quasiparticle energies with their ground state (34 atoms, 3 k-points, 1,222 bands, 100 eV screening cutoff): 38 s on 4 vCPUs (AMD EPYC).", "r²SCAN single point with band energies, 2 runs (34 atoms, 30 k-points): 9 s (bands at 4 k-points) and 10 s (bands at 6 k-points) on 16 vCPUs (AMD EPYC).", "r²SCAN+SOC single point with band energies (34 atoms, 30 k-points, with a search for the band edges over many further k-points): 39 s on 16 vCPUs (AMD EPYC).", "Together these used 3.0 vCPU-hours."]}}